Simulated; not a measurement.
{"formula": "EuHI", "space_group": "P4/nmm", "property": "one free layer's structure and bands, and the energy to peel it off the crystal", "method": {"name": "r²SCAN+rVV10, with HSE06 for the gap that is marked so", "program": "our DFT code", "known_error": "Layers with moments or a Hubbard U are all but untested against measurement, and in our tests of r²SCAN+rVV10 on others its exfoliation energies lay within the wide scatter of measurements for three crystals and 35% under the one measurement for a fourth, the gaps of 11 monolayers were on average a fifth narrower than tunnelling spectra give on a substrate (which itself narrows them), and the ionisation energies of three dichalcogenides were within 0.15 eV of the usual values on a substrate, so that with the narrow gaps their affinities came out 0.4 to 0.6 eV too large, while wide-gap BN's ionisation energy was 1.5 eV too small. Those tests were all without HSE06."}, "notes": ["The layer's other figures leave out spin–orbit coupling.", "The free layer keeps the order of spins that it has within the crystal, and no other was tried.", "The shortest contact between the crystal's layers is I–I.", "The layer was relaxed with about 14 Å of vacuum between its images, keeping its symmetry, and wasn't tested for distortions or unstable vibrations. Its cell is converged to about 0.3% by its stress, with any steps made between relaxations in fixed cells.", "The space group and the ground state are the bulk crystal's, as are the sizes of the errors in the later notes, though their warnings about the method hold for the layer too.", "The remaining notes are on the crystal's structure and ground state.", "r²SCAN can make the volume of a compound of divalent Eu 5% too small.", "r²SCAN puts europium's filled 4f states too high, so the real gap may be much wider than r²SCAN's.", "With spin–orbit coupling a gap in r²SCAN+rVV10 is usually too narrow, so it needn't be nearer the real one than the gap without.", "r²SCAN+rVV10 can choose the wrong magnetic order, or give one to a crystal that really has none."], "caution": "Some of these results are doubtful; see the notes after them.", "values": {"exfoliation_energy_meV_per_Å2": 17.2, "exfoliation_energy_meV_per_atom": 51, "layer_band_gap_eV": 0.89, "layer_gap_is_direct": null, "layer_least_direct_gap_within_one_spin_eV": 0.91, "layer_least_direct_gap_at": "Γ", "layer_band_gap_hse06_eV": 2.7, "layer_band_gap_with_spin_orbit_eV": 0.67, "layer_ionisation_energy_eV": 3.83, "layer_electron_affinity_eV": 2.94, "layer_magnetic_order": "ferromagnetic", "layer_net_moment_μB_per_formula_unit": 7.0, "layer_thickness_between_outermost_nuclei_Å": 5.69, "layer_strain_when_freed_percent": -1.3, "layer_spacing_in_the_crystal_Å": 8.33, "shortest_contact_between_layers_Å": 4.13}, "structure": {"free_layer": {"layer_group_in_its_standard_setting": "p4/nmm", "cell": {"a": 4.15, "b": 4.15, "gamma": 90.0}, "columns": ["element", "x", "y", "height_Å", "moment_within_its_sphere_μB"], "atoms": [["Eu", 0.5, 0.5, -1.276, 6.7], ["Eu", 0.0, 0.0, 1.276, 6.7], ["H", 0.0, 0.5, 0.0, -0.01], ["H", 0.5, 0.0, 0.0, -0.01], ["I", 0.0, 0.0, -2.843, -0.03], ["I", 0.5, 0.5, 2.843, -0.03]], "relaxed_in": "r²SCAN+rVV10"}, "bulk_crystal": {"origin_choice": 2, "cell": {"a": 4.207, "c": 8.334}, "sites": [["Eu", "2c", 0.25, 0.25, 0.1499], ["H", "2a", 0.75, 0.25, 0], ["I", "2c", 0.25, 0.25, 0.6718]], "relaxed_in": "r²SCAN+rVV10", "starting_structure": "a calculated one, made by putting other elements into a structure from the Materials Project or the Crystallography Open Database and relaxing it with the learned potential PET-OMat"}}, "ground_state": {"method": "r²SCAN+rVV10", "program": "our DFT code", "energy_above_hull_meV_per_atom": 0, "magnetic_order": "ferromagnetic"}, "notes_on_the_results": {"notes": ["The layer's gap comes out indirect, with its valence top at a point 0.6 of the way from Γ to X and its conduction bottom at Γ, but by under 0.1 eV, too little for the method to settle.", "In HSE06, by our DFT code, at the same positions and without spin–orbit coupling, the layer's gap is 2.70 eV. With divalent europium this gap depends on the code: VASP's is usually about 0.3 eV narrower than our DFT code's. The crystal's gap in HSE06 is 2.58 eV.", "In our DFT code's r²SCAN+rVV10, the layer's gap is 0.67 eV with spin–orbit coupling and 0.89 eV without. The run with the coupling was started with the spins along the layer's normal."]}, "run_times": {"this_property": ["Our DFT code, r²SCAN+rVV10 single point, 3 runs (6 atoms, spin-polarised): from 12 s (320 k-points) to 29 s (64 k-points, cell with vacuum) on 4 vCPUs, summing to 54 s.", "Our DFT code, r²SCAN+rVV10 single point (6 atoms, 320 k-points, spin-polarised): 14 s on 16 vCPUs (Intel Xeon).", "Our DFT code, r²SCAN+rVV10 relaxation in a fixed cell, 3 runs (6 atoms, 64 k-points, spin-polarised, cell with vacuum): from 8 s (4 steps) to 11 s (5 steps) on 16 vCPUs (AMD EPYC), summing to 29 s.", "Our DFT code, r²SCAN+rVV10 single point with band energies, 2 runs (6 atoms, 64 k-points, bands at 59 k-points, spin-polarised, cell with vacuum): 8 to 22 s each on 16 vCPUs.", "Our DFT code, r²SCAN+rVV10 single point with band energies, 3 runs (6 atoms, spin-polarised): from 16 s (64 k-points, bands at 10 k-points, cell with vacuum) to 39 s (36 k-points, bands at 16 k-points) on 4 vCPUs, summing to 88 s.", "Our DFT code, HSE06 single point with band energies, 2 runs (6 atoms, spin-polarised): 16 s (75 k-points, bands at 6 k-points) and 23 s (36 k-points, bands at 4 k-points) on 16 vCPUs (AMD EPYC).", "Our DFT code, r²SCAN+rVV10+SOC single point with band energies, 2 runs (6 atoms, 36 k-points): 10 s (bands at 16 k-points) and 38 s (with a search for the band edges over many further k-points) on 16 vCPUs.", "Together these used 52 vCPU-minutes."]}}